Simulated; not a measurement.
{"film": "amorphous InGaZnO₄", "guest": "Ni", "charge": "+2", "method": "Plane-wave PAW DFT in our DFT code, at Γ, in fixed periodic cells with one added atom of the guest. Many starts were proposed by a learned potential, and r²SCAN found every structure here, with a cutoff of 330 eV, coarse grids and a held total spin. Energies are single points at those structures, with a free spin and the program's search for lower electronic states, in r²SCAN, r²SCAN+rVV10 and PBEsol at 570 eV, and in HSE06 and DD-PBE0 at 510 eV. (The cutoffs are smooth, and the program's warnings quote their upper ends, 10% higher.) Another method may prefer another site, spin or path than r²SCAN's. DD-PBE0 is PBE0 with 1/ε∞ of exact exchange, here 0.25. A full shell with a wide gap was tested for a magnetic state only in r²SCAN. There is no spin–orbit coupling, and no thermal or zero-point term. A cell's highest filled and lowest empty Kohn–Sham levels are given where they lie at the guest, shifted for its images, which can put them outside the gap.", "cells": "The film is modelled by 6 periodic cells, with no surface, which were chosen from 8 for a low energy and a wide gap. First the learned potential PET-MAD-S 1.6 quenched them from the melt at a median rate of about 60 K/ps, with springs to keep hot anions from pairing. r²SCAN, in an earlier build of our DFT code, then aged each by keeping whichever of over 100 local disturbances lowered it, and r²SCAN+rVV10 relaxed it to zero stress. This record uses 3 of them.", "check_against_measurements": "This film and charge haven't been checked. In the method's main check, which it missed, singly charged ions' barriers in SiO₂ and As₂Se₃ were about a quarter too low. Six looser comparisons were from 56% too low to 31% too high, and four disputed or doubtful measurements were missed by factors of 2 to 9.", "known_errors": "Cells' barriers scatter by a median 21% of their mean. A missed chain leaves a barrier too high, and a missed site too low. Searched twice as hard from another seed, 11 barriers under 2.8 eV moved by a mean of 7% (37% at worst). Higher ones are usually too high: 11 moved by a mean of 12% (39% at worst), mostly downwards. The RPA, at r²SCAN's structures, differed from 113 full shells' barriers by a mean of 4%, and VASP's r²SCAN from 14 barriers by 1%. In cells four times as large, 9 barriers at charge +1 moved by a mean of 1.4%, and 3 other saddles weren't found again. Real films have rarer and deeper traps, and other defects, than a few small cells do.", "film_alone": {"atoms_in_a_cell": {"Ga": 15, "In": 15, "O": 60, "Zn": 15}, "density_g_per_cm3": 6.12, "r²SCAN_permittivity_at_Γ_as_a_median_of_three_cells": {"static": 12.6, "optical": 3.97}, "gap_at_Γ_eV": {"r²SCAN": 1.51, "r²SCAN+rVV10": 1.47, "PBEsol": 0.96, "HSE06": 2.66, "DD-PBE0": 3.38}}, "definitions": "A cell's barrier is the highest top on the lowest chain of hops found that takes the guest from its lowest site to a site at least 10 Å away, and counts from the lowest site. The search, in r²SCAN, pulled the guest from the low sites in many directions, ran elastic bands between some of them, converged the saddles that mattered, and relaxed to both sides of each. The other methods were run only at the first site and r²SCAN's one or two highest tops, so they can miss their own highest. It's that atom's own barrier, with no field and no other defect. The charge is the whole cell's, and the barrier has no correction for its images. The film's strain energy is that of its atoms as they stand, with the guest taken away, over the untouched film. Its lasting change compares the last site with the first, each emptied and relaxed. Two of the film's atoms count as bonded up to 0.33 Å over their covalent radii's sum, unless both are Si, Ge, B or P and they share two or more N, O or C neighbours. A bond is listed as broken or made only if their distance also changes by over 0.5 Å, and a metal's contacts with metals, Si or Ge aren't listed.", "this_charge's_mean_energy_over_the_stablest_at_mid-gap_eV": {"r²SCAN": 0.0, "HSE06": 0.0}, "mean_barrier_eV": {"r²SCAN": 2.23, "r²SCAN+rVV10": 2.22, "PBEsol": 2.0, "HSE06": 2.31, "DD-PBE0": 2.31}, "methods_spread_percent_of_r²SCAN's": 14, "methods_agree_on_the_cells'_order": false, "rates": {"about": "log₁₀ of the rate a second of such a move, from each method's mean barrier, with an assumed prefactor of 10¹³ a second, no field, and the film and the charge unchanged. An error of 0.2 eV is 1.5 powers of ten at 400 °C.", "100 °C": {"r²SCAN": -17.1, "r²SCAN+rVV10": -17.0, "PBEsol": -14.0, "HSE06": -18.2, "DD-PBE0": -18.2, "r²SCAN's_slowest_and_fastest_cells": [-18.2, -15.2]}, "400 °C": {"r²SCAN": -3.7, "r²SCAN+rVV10": -3.6, "PBEsol": -2.0, "HSE06": -4.3, "DD-PBE0": -4.3, "r²SCAN's_slowest_and_fastest_cells": [-4.3, -2.6]}}, "by_cell": {"cell 1": {"search": "8 paths that a learned potential proposed, 387 pulls and 13 bands met 148 sites and 39 converged saddles, in 11,971 force calls, of which the last 4,063 gained little or nothing.", "barrier_eV": {"r²SCAN": 2.09, "r²SCAN+rVV10": 2.09, "PBEsol": 2.09, "HSE06": 2.09, "DD-PBE0": 2.1}, "r²SCAN": {"lowest_site": {"film's_bonds_changed": {"broken": {"Ga–O": 1, "Zn–O": 1}, "made": {"Ga–O": 1}}, "neighbours_Å": "O 1.98, O 2.02, O 2.05, O 2.09, O 2.10", "guest's_Bader_charge_e": 1.26, "cell's_moment_μB": 2.0, "guest's_Hirshfeld_moment_μB": 1.66, "highest_filled_level": {"over_the_film's_valence_edge_eV": -0.07, "share_on_the_guest": 0.35}, "film's_strain_energy_eV": 2.67, "atoms_within_3.6_Å_of_the_guest_xyz": "O -1.10 1.60 0.36; O 1.20 -1.62 0.04; O 1.23 0.32 -1.61; O 1.00 0.74 1.68; O -1.77 -0.78 -0.81; Ga -0.64 1.52 2.25; Zn 1.81 -1.00 1.88; Ga 0.26 -0.74 -2.76; O -1.34 -1.63 2.07; Ga -2.36 -1.92 0.54; In -3.01 1.01 -0.37; Ga 0.28 -3.14 -0.64; In 2.97 -1.08 -1.13; In 1.45 2.33 -2.19; O 0.26 -2.56 -2.44"}, "highest_top": {"distance_from_the_lowest_site_Å": 7.4, "film's_bonds_changed_since_then": {"broken": {"Ga–O": 5, "In–O": 1, "Zn–O": 5}, "made": {"Ga–O": 3, "Zn–O": 3}}, "neighbours_Å": "O 1.87, O 1.99, O 2.00, O 2.27", "guest's_Bader_charge_e": 1.26, "cell's_moment_μB": 2.0, "guest's_Hirshfeld_moment_μB": 1.69, "highest_filled_level": {"over_the_film's_valence_edge_eV": -0.11, "share_on_the_guest": 0.6}, "film's_strain_energy_eV": 4.1, "atoms_within_3.6_Å_of_the_guest_xyz": "O -1.13 -0.76 1.28; O 1.00 -0.39 -1.68; O 1.40 1.26 0.70; O -1.51 1.69 0.13; Zn 2.59 0.31 -0.68; Ga -1.99 0.89 1.72; Zn 0.51 2.77 -0.21; O -2.09 0.00 -1.94; Ga -0.50 -0.16 -2.81; O 1.95 -2.14 0.48; O 0.42 2.19 -2.05; Ga -1.10 -2.53 1.65; Ga -2.84 1.63 -1.25"}, "hops": [{"top_eV": 2.03, "neighbours_at_the_top_Å": "O 1.88, O 1.91, O 2.09, O 2.15, O 2.44, In 2.61", "next_site_eV": 1.06, "neighbours_there_Å": "O 1.91, O 1.95, O 1.97, O 2.00", "guest_moves_Å": 3.6, "film's_largest_move_Å": 1.6, "lesser_sites_passed": 2}, {"top_eV": 1.41, "neighbours_at_the_top_Å": "O 1.95, O 1.95, O 1.98, O 2.05", "next_site_eV": 0.59, "neighbours_there_Å": "O 1.94, O 2.03, O 2.12, O 2.18, O 2.26, O 2.28", "guest_moves_Å": 1.9, "film's_largest_move_Å": 1.3, "lesser_sites_passed": 3}, {"top_eV": 1.73, "neighbours_at_the_top_Å": "O 1.86, O 1.89, O 1.95", "next_site_eV": 1.31, "neighbours_there_Å": "O 1.89, O 1.95, O 1.97, O 2.05", "guest_moves_Å": 2.2, "film's_largest_move_Å": 2.0}, {"top_eV": 2.09, "neighbours_at_the_top_Å": "O 1.87, O 1.99, O 2.00, O 2.27", "next_site_eV": 1.14, "neighbours_there_Å": "O 2.04, O 2.05, O 2.09, O 2.13, O 2.17, O 2.30, Zn 2.62", "guest_moves_Å": 1.9, "film's_largest_move_Å": 1.3, "lesser_sites_passed": 1}, {"top_eV": 1.87, "neighbours_at_the_top_Å": "O 1.73, O 1.88, O 2.14, Ga 2.95, Zn 2.99", "next_site_eV": 0.51, "neighbours_there_Å": "O 1.95, O 1.99, O 2.03, O 2.06, O 2.20", "guest_moves_Å": 3.3, "film's_largest_move_Å": 1.0, "lesser_sites_passed": 1}], "film's_bonds_changed_at_the_end": {"broken": {"Ga–O": 2, "In–O": 1}, "made": {"Ga–O": 2, "Zn–O": 1}}, "lasting_change_in_the_film_eV": -0.46}}, "cell 2": {"search": "5 paths that a learned potential proposed, 337 pulls and 18 bands met 136 sites and 28 converged saddles, in 11,432 force calls, of which the last 3,787 gained little or nothing.", "barrier_eV": {"r²SCAN": 2.31, "r²SCAN+rVV10": 2.33, "PBEsol": 2.05, "HSE06": 2.4, "DD-PBE0": 2.4}, "r²SCAN": {"lowest_site": {"film's_bonds_changed": {"broken": {"Ga–O": 1, "In–O": 1, "Zn–O": 2}, "made": {"In–O": 1, "Zn–O": 2}}, "neighbours_Å": "O 1.99, O 2.03, O 2.04, O 2.07, O 2.16", "guest's_Bader_charge_e": 1.29, "cell's_moment_μB": 2.0, "guest's_Hirshfeld_moment_μB": 1.68, "highest_filled_level": {"over_the_film's_valence_edge_eV": -0.31, "share_on_the_guest": 0.33}, "film's_strain_energy_eV": 2.48, "atoms_within_3.6_Å_of_the_guest_xyz": "O -0.82 0.95 1.55; O 0.79 -1.18 -1.45; O -0.20 1.85 -0.85; O 1.16 -1.30 1.12; O -1.89 -0.45 -0.94; Zn -1.43 1.08 -2.19; In -1.06 -2.23 -1.57; O 2.81 0.90 -0.08; Ga 2.58 -0.11 1.45; Ga -1.13 2.81 0.47; Ga 0.44 1.89 2.55; O -1.33 -2.88 0.63; In 2.05 -2.54 -0.46; In 1.34 2.39 -2.21; O 1.99 1.01 2.77"}, "highest_top": {"distance_from_the_lowest_site_Å": 1.9, "film's_bonds_changed_since_then": {"broken": {"In–O": 1, "Zn–O": 3}, "made": {"Ga–O": 1, "In–O": 1, "Zn–O": 3}}, "neighbours_Å": "O 1.84, O 1.86, O 1.96, O 2.47, Zn 2.53, In 2.54", "guest's_Bader_charge_e": 1.13, "cell's_moment_μB": 2.0, "guest's_Hirshfeld_moment_μB": 1.58, "highest_filled_level": {"over_the_film's_valence_edge_eV": -0.57, "share_on_the_guest": 0.41}, "film's_strain_energy_eV": 3.4, "atoms_within_3.6_Å_of_the_guest_xyz": "O -1.58 0.88 -0.37; O 1.64 -0.44 0.76; O 0.75 -0.45 -1.75; O -0.80 -2.22 -0.74; O 0.82 2.36 -0.20; Zn -1.78 -1.55 0.91; In -0.31 1.41 -2.09; Ga 1.24 -1.46 2.27; Zn 2.18 1.31 1.62; O -2.17 -0.20 2.17; In 2.59 -1.33 -1.04; O -0.19 -2.56 1.82; Ga -2.48 1.74 0.97; Ga -0.89 0.78 3.11; Ga -0.12 -1.88 -2.75; O 0.59 -0.21 3.44"}, "hops": [{"top_eV": 1.52, "neighbours_at_the_top_Å": "O 1.95, O 2.03, O 2.04, O 2.10, O 2.10, Zn 2.58", "next_site_eV": 1.19, "neighbours_there_Å": "O 1.96, O 1.97, O 2.06, O 2.11, O 2.23", "guest_moves_Å": 0.6, "film's_largest_move_Å": 2.9, "lesser_sites_passed": 1}, {"top_eV": 2.17, "neighbours_at_the_top_Å": "O 1.90, O 1.90, O 1.95, O 1.96, Zn 2.34", "next_site_eV": 1.73, "neighbours_there_Å": "O 1.86, O 1.92, O 1.98, O 2.01, Zn 2.50", "guest_moves_Å": 1.1, "film's_largest_move_Å": 2.3, "lesser_sites_passed": 2}, {"top_eV": 2.31, "neighbours_at_the_top_Å": "O 1.84, O 1.86, O 1.96, O 2.47, Zn 2.53, In 2.54", "next_site_eV": 1.1, "neighbours_there_Å": "O 1.94, O 2.00, O 2.04, O 2.04, O 2.19, Zn 2.43", "guest_moves_Å": 2.8, "film's_largest_move_Å": 1.1, "lesser_sites_passed": 1}, {"top_eV": 1.72, "neighbours_at_the_top_Å": "O 1.88, O 2.01, O 2.07, O 2.13, O 2.21", "next_site_eV": 1.08, "neighbours_there_Å": "O 2.04, O 2.10, O 2.10, O 2.11, O 2.12, Zn 2.59", "guest_moves_Å": 3.0, "film's_largest_move_Å": 1.7, "lesser_sites_passed": 6}, {"top_eV": 1.43, "top_is": "the highest point of a pull or a band, as no saddle converged", "neighbours_at_the_top_Å": "O 1.97, O 2.01, O 2.04, O 2.29", "next_site_eV": 0.78, "neighbours_there_Å": "O 1.98, O 1.99, O 2.01, O 2.05, O 2.22", "guest_moves_Å": 2.5, "film's_largest_move_Å": 1.2, "lesser_sites_passed": 1}, {"top_eV": 2.31, "neighbours_at_the_top_Å": "O 1.87, O 1.91, O 2.02, O 2.49", "next_site_eV": 1.1, "neighbours_there_Å": "O 1.99, O 2.00, O 2.03, O 2.06, O 2.33, Zn 2.52", "guest_moves_Å": 3.1, "film's_largest_move_Å": 2.5, "lesser_sites_passed": 6}], "film's_bonds_changed_at_the_end": {"broken": {"In–O": 1, "Zn–O": 2}, "made": {"Ga–O": 1, "In–O": 1, "Zn–O": 3}}, "lasting_change_in_the_film_eV": -0.5}}, "cell 3": {"search": "10 paths that a learned potential proposed, 1037 pulls and 24 bands met 390 sites and 71 converged saddles, in 32,846 force calls, of which the last 5,515 gained little or nothing. It had gone on from a lower site that was found after it first ended.", "barrier_eV": {"r²SCAN": 2.28, "r²SCAN+rVV10": 2.24, "PBEsol": 1.86, "HSE06": 2.43, "DD-PBE0": 2.44}, "r²SCAN": {"lowest_site": {"film's_bonds_changed": {"broken": {"Ga–O": 6, "In–O": 4, "Zn–O": 5}, "made": {"Ga–O": 2, "In–O": 4, "Zn–O": 6}}, "neighbours_Å": "O 2.03, O 2.04, O 2.04, O 2.04, O 2.20", "guest's_Bader_charge_e": 1.26, "cell's_moment_μB": 2.0, "guest's_Hirshfeld_moment_μB": 1.65, "highest_filled_level": {"over_the_film's_valence_edge_eV": -0.11, "share_on_the_guest": 0.37}, "film's_strain_energy_eV": 2.62, "atoms_within_3.6_Å_of_the_guest_xyz": "O -1.03 1.45 0.97; O 1.57 0.53 1.18; O -0.30 -1.47 1.38; O -1.50 -0.83 -1.12; O 0.22 1.37 -1.71; O 0.96 -1.99 -1.37; Zn -1.21 2.26 -0.72; Zn 0.65 2.23 1.67; In -0.80 -2.77 -0.29; In -0.60 -0.41 -2.99; In 1.40 -1.26 2.50; Ga 3.24 -0.04 0.61; Zn -2.03 -1.31 2.33"}, "highest_top": {"distance_from_the_lowest_site_Å": 9.8, "film's_bonds_changed_since_then": {"broken": {"Ga–O": 1, "In–O": 6, "Zn–O": 10}, "made": {"Ga–O": 7, "In–O": 3, "Zn–O": 6}}, "neighbours_Å": "O 1.87, O 1.89, O 1.97", "guest's_Bader_charge_e": 1.24, "cell's_moment_μB": 2.0, "guest's_Hirshfeld_moment_μB": 1.69, "lowest_empty_level": {"over_the_film's_valence_edge_eV": 0.6, "share_on_the_guest": 0.68}, "film's_strain_energy_eV": 2.81, "atoms_within_3.6_Å_of_the_guest_xyz": "O 1.86 -0.08 0.18; O -1.57 1.05 -0.01; O -1.01 -1.58 0.62; Zn -0.87 -2.20 -1.20; O 0.34 1.68 2.22; Ga -1.36 2.02 1.60; Zn 1.96 1.75 1.27; O 1.86 2.49 -0.55; O 1.05 0.09 -2.97; O -1.44 -1.07 -2.66; In 2.69 0.63 -1.65; In -2.91 -0.66 1.21; O 1.10 -1.36 2.77; O -1.88 0.37 2.75; O 1.01 -2.69 -1.74; Zn -0.22 -2.62 2.11; In 2.80 -1.49 1.38; Ga 0.23 3.36 -0.99; Ga -2.93 1.53 -1.21; O -0.46 2.56 -2.42"}, "hops": [{"top_eV": 1.68, "neighbours_at_the_top_Å": "O 1.97, O 2.09, O 2.15, O 2.19, O 2.20, In 2.67", "next_site_eV": 0.3, "neighbours_there_Å": "O 1.96, O 1.99, O 2.00, O 2.01", "guest_moves_Å": 0.2, "film's_largest_move_Å": 1.1, "lesser_sites_passed": 2}, {"top_eV": 1.82, "neighbours_at_the_top_Å": "O 1.97, O 2.01, O 2.05, O 2.19, O 2.28", "next_site_eV": 1.07, "neighbours_there_Å": "O 1.96, O 1.96, O 2.05, O 2.06, O 2.35", "guest_moves_Å": 2.1, "film's_largest_move_Å": 2.1, "lesser_sites_passed": 4}, {"top_eV": 1.65, "neighbours_at_the_top_Å": "O 1.95, O 1.99, O 2.02, O 2.20", "next_site_eV": 0.24, "neighbours_there_Å": "O 1.97, O 2.03, O 2.08, O 2.09, O 2.14", "guest_moves_Å": 0.5, "film's_largest_move_Å": 1.6, "lesser_sites_passed": 2}, {"top_eV": 2.19, "neighbours_at_the_top_Å": "O 1.92, O 1.94, O 2.08, O 2.14, Zn 2.69", "next_site_eV": 1.49, "neighbours_there_Å": "O 1.84, O 1.90, O 1.97, O 2.13", "guest_moves_Å": 4.8, "film's_largest_move_Å": 1.1, "lesser_sites_passed": 4}, {"top_eV": 1.97, "neighbours_at_the_top_Å": "O 1.88, O 1.88, O 2.02, Zn 2.92", "next_site_eV": 0.37, "neighbours_there_Å": "O 1.93, O 1.98, O 1.99, O 2.07, O 2.24", "guest_moves_Å": 2.0, "film's_largest_move_Å": 0.7, "lesser_sites_passed": 2}, {"top_eV": 2.28, "neighbours_at_the_top_Å": "O 1.87, O 1.89, O 1.97", "next_site_eV": 1.79, "neighbours_there_Å": "O 2.01, O 2.01, O 2.10, O 2.11, O 2.17, O 2.38", "guest_moves_Å": 3.6, "film's_largest_move_Å": 1.1, "lesser_sites_passed": 2}], "film's_bonds_changed_at_the_end": {"broken": {"Ga–O": 1, "In–O": 6, "Zn–O": 10}, "made": {"Ga–O": 7, "In–O": 4, "Zn–O": 5}}, "lasting_change_in_the_film_eV": -0.2}}}, "doubts": ["Some of these results are doubtful; see the notes after them."], "notes_on_the_results": {"doubts": ["At the highest top in cell 3, the program questions the state or energy in PBEsol (changed_orbitals)."]}, "run_times": ["further relaxations at one charge, in r²SCAN at the searches' cutoff, in our DFT code, 3 runs (106 atoms): 120 to 201 s each on one H100.", "a stretch of the search for hops, in r²SCAN at the searches' cutoff, in our DFT code, 11 runs (106 atoms): 914 to 3,263 s each on one H100.", "searches for saddles and their ends with a learned potential, and not DFT, 8 runs (106 atoms): 345 to 685 s each on one shared H100.", "saddles from proposed paths, in r²SCAN at the searches' cutoff, in our DFT code, 4 runs (106 atoms): 185 to 264 s each on one H100.", "single points in r²SCAN, with the search for lower states, in our DFT code, 13 runs (105 to 106 atoms): 56 to 1,308 s each on 8 vCPUs (AMD EPYC 9755, Intel Xeon 6975P-C).", "single points in r²SCAN, then r²SCAN+rVV10, then PBEsol, with the search for lower states, in our DFT code, 9 runs (106 atoms): 240 to 909 s each on 8 vCPUs (AMD EPYC 9755).", "single points in HSE06, then DD-PBE0, with the search for lower states, in our DFT code, 9 runs (106 atoms): 31 to 66 s each on one H100.", "relaxations of the film with the guest taken out, in r²SCAN at the searches' cutoff, in our DFT code, 4 runs (105 atoms): 171 to 304 s each on 4 vCPUs (AMD EPYC 9755).", "bands that could complete a lower chain, in r²SCAN at the searches' cutoff, in our DFT code, 4 runs (106 atoms): 47 to 109 s each on one H100."]}